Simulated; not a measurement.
{"formula": "ZnB3O4(OH)3", "space_group": "P2_1/c", "property": "surface energy and band edges", "of": {"face": "(1 0 0)", "termination": "O, with BH at 0.14 Å beneath it as cut"}, "method": {"name": "r²SCAN on a slab, with HSE06 for the band edges that are marked so", "program": "dft", "known_error": "In our tests on ten faces, ionisation energies were on average 0.4 eV off in HSE06 and 0.8 in r²SCAN, and up to 1.1 and 1.7 too low (MgO), and seven faces' affinities 0.3 and 0.4 eV off on average, and up to 0.9 and 1.2; the surface energy is untested."}, "notes": ["The band edges are the crystal's own, and leave out the face's states in the gap.", "The cut breaks 4.7 B–O (1.49 Å) and 4.7 H–O (0.98 Å) bonds per nm², for the two new faces together.", "The slab is bare and stoichiometric. A learned potential (PET-OMat) chose its cut and starting positions, from which r²SCAN relaxed it, with its middle held. A reconstruction may have been missed.", "The remaining notes are on the crystal's structure and ground state.", "The gap in r²SCAN is typically 20 to 30% too narrow, by our tests."], "caution": "Some of these results are doubtful; see the notes after them.", "values": {"surface_energy_J_per_m2": 0.38, "ionisation_energy_eV": 7.98, "electron_affinity_eV": 2.43, "ionisation_energy_hse06_eV": 8.9, "electron_affinity_hse06_eV": 1.98, "gap_at_face_eV": 5.09, "filled_surface_states_above_valence_top_eV": 0.46, "tensile_surface_stress_averaged_over_directions_N_per_m": -0.1, "outer_atoms_move_out_from_slab_middle_A": {"O": -0.16}}, "structure": {"cell": {"a": 6.839, "b": 9.768, "c": 8.658, "beta": 122.05}, "sites": [["Zn", "4e", 0.222, 0.2145, 0.1532], ["H", "4e", 0.2218, 0.0784, 0.4], ["H", "4e", 0.3007, 0.0274, -0.0259], ["H", "4e", 0.4316, 0.6587, 0.7874], ["B", "4e", 0.107, 0.6632, 0.2123], ["B", "4e", 0.2345, 0.6717, 0.9858], ["B", "4e", 0.4215, 0.5106, 0.2499], ["O", "4e", 0.0776, 0.7095, 0.0331], ["O", "4e", 0.1281, 0.1531, 0.321], ["O", "4e", 0.2274, 0.7236, 0.8379], ["O", "4e", 0.2273, 0.5351, 0.2684], ["O", "4e", 0.3563, 0.0654, 0.0968], ["O", "4e", 0.395, 0.5746, 0.0864], ["O", "4e", 0.4502, 0.1392, 0.7415]], "relaxed_in": "r²SCAN", "starting_structure": "a measured one from the Crystallography Open Database", "slab": {"atoms": 168, "thickness_A": 17.4, "surface_cell": {"a": 8.66, "b": 9.77, "gamma": 90.0}}}, "ground_state": {"method": "r²SCAN", "program": "dft", "energy_above_hull_meV_per_atom": 1, "magnetic_order": "none"}, "notes_on_the_results": {"notes": ["Relaxing forms new H–O bonds of 0.97 Å in place of severed ones.", "It moves H atoms by up to 1.5 Å, so the values are of a face that has rearranged, and may no longer end as it was cut."]}, "run_times": {"this_property": ["The learned potential PET-OMat, first guess at the structure, which DFT may not use (56 atoms): 15 s on 4 vCPUs (AMD EPYC).", "The learned potential PET-OMat, screening and relaxations of candidate slabs, 4 runs: from 4.8 min (at most 128 atoms, 1 face) to 23 min (at most 200 atoms, 6 faces) on 16 vCPUs, summing to 43 min.", "r²SCAN relaxation in a fixed cell, 6 runs (cell with vacuum): from 39 s (112 atoms, 9 k-points, 7 steps) to 1.8 min (168 atoms, 4 k-points, 6 steps) on 16 vCPUs (Intel Xeon), summing to 7.0 min.", "r²SCAN single point, 12 runs: from 12 s (56 atoms, 3×3×3 k-mesh) to 43 s (168 atoms, 6 k-points, cell with vacuum) on 16 vCPUs (Intel Xeon), summing to 5.2 min.", "r²SCAN single point with band energies, 4 runs: from 8 s (56 atoms, 20 k-points, bands at 1 k-point) to 2.0 min (168 atoms, 9 k-points, bands at 14 k-points, cell with vacuum) on 16 vCPUs (Intel Xeon), summing to 5.2 min.", "r²SCAN single point with band energies (56 atoms, 12 k-points, bands at 1 k-point): 20 s on 4 vCPUs (Intel Xeon).", "HSE06 single point, 4 runs: from 27 s (56 atoms, 12 k-points) to 2.3 min (112 atoms, 4 k-points, cell with vacuum) on 16 vCPUs (Intel Xeon), summing to 5.9 min.", "Together these used 18 vCPU-hours.", "These runs were for 3 cuts of its faces together."]}}